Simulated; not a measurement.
{"series": "P on Ga's site in GaAs, at each charge, as a scatterer of heat", "what_changes": "the charge", "about": "These values are gathered from the members' own records, and the series may have further members that aren't given here. A pair of members is compared in the methods that have both. The methods disagree on it if two put it in opposite orders, each by more than any stated margin, and it's otherwise too close to tell if one is within that margin. Signs are counted likewise. A percentage is null where the mean size is within the margin. Agreement between methods doesn't show that they're right.", "quantities": [{"quantity": "the thermal resistivity that 1e20 defects per cm³ add at 300 K, in m K/kW", "methods_and_checks": ["Each value is from VASP's force constants in that method, our T-matrix for one defect, and phono3py's Boltzmann equation, with our own sum over the three lowest branches. HSE06 and PBEsol take part of their force constants from r²SCAN, so the three aren't independent. Scattering by free carriers is left out, and for dopants that give them the measured added resistivity is typically four times r²SCAN's. For other impurities r²SCAN's is typically off by a factor of 1.6, either way. Both missed our pass mark of 1.5. Defects nearly always lower the conductivity, so the tally of signs says little here."], "members": [{"member": "a charge of +2", "r²SCAN": 7.17, "HSE06": 6.76, "PBEsol": 7.1}, {"member": "a charge of +1", "note": "It's rough in HSE06 and PBEsol, for a reason that its own record gives.", "r²SCAN": 31.5, "HSE06": 31.5, "PBEsol": 25.4}, {"member": "a charge of 0", "note": "It's rough in HSE06 and PBEsol, for a reason that its own record gives.", "r²SCAN": 36.0, "HSE06": 37.4, "PBEsol": 34.7}], "agreement": {"all methods": {"on_each_member's_sign": {"agree": 3, "disagree": 0}, "on_each_pair's_order": {"agree": 3, "disagree": 0}}, "HSE06 against r²SCAN": {"on_each_member's_sign": {"agree": 3, "disagree": 0}, "on_each_pair's_order": {"agree": 3, "disagree": 0}, "mean_difference": 0.33, "mean_absolute_difference_as_percent_of_the_mean_size": 2.4, "mean_absolute_difference_in_changes_between_members_as_percent_of_their_mean_size": 6.3}, "PBEsol against r²SCAN": {"on_each_member's_sign": {"agree": 3, "disagree": 0}, "on_each_pair's_order": {"agree": 3, "disagree": 0}, "mean_difference": -2.49, "mean_absolute_difference_as_percent_of_the_mean_size": 10.0, "mean_absolute_difference_in_changes_between_members_as_percent_of_their_mean_size": 20.9}}}, {"quantity": "the fall in the conductivity, as a mean over directions, at 300 K with 1e20 defects per cm³, in per cent", "methods_and_checks": ["Each value is from VASP's force constants in that method, our T-matrix for one defect, and phono3py's Boltzmann equation, with our own sum over the three lowest branches. HSE06 and PBEsol take part of their force constants from r²SCAN, so the three aren't independent. Scattering by free carriers is left out, and for dopants that give them the measured added resistivity is typically four times r²SCAN's. For other impurities r²SCAN's is typically off by a factor of 1.6, either way. Both missed our pass mark of 1.5. Defects nearly always lower the conductivity, so the tally of signs says little here."], "members": [{"member": "a charge of +2", "r²SCAN": 23.6, "HSE06": 24.1, "PBEsol": 20.8}, {"member": "a charge of +1", "note": "It's rough in HSE06 and PBEsol, for a reason that its own record gives.", "r²SCAN": 57.6, "HSE06": 59.7, "PBEsol": 48.4}, {"member": "a charge of 0", "note": "It's rough in HSE06 and PBEsol, for a reason that its own record gives.", "r²SCAN": 60.9, "HSE06": 63.7, "PBEsol": 56.2}], "agreement": {"margin": 1.0, "all methods": {"on_each_member's_sign": {"agree": 3, "disagree": 0}, "on_each_pair's_order": {"agree": 3, "disagree": 0}}, "HSE06 against r²SCAN": {"on_each_member's_sign": {"agree": 3, "disagree": 0}, "on_each_pair's_order": {"agree": 3, "disagree": 0}, "mean_difference": 1.8, "mean_absolute_difference_as_percent_of_the_mean_size": 3.8, "mean_absolute_difference_in_changes_between_members_as_percent_of_their_mean_size": 6.2}, "PBEsol against r²SCAN": {"on_each_member's_sign": {"agree": 3, "disagree": 0}, "on_each_pair's_order": {"agree": 3, "disagree": 0}, "mean_difference": -5.57, "mean_absolute_difference_as_percent_of_the_mean_size": 11.8, "mean_absolute_difference_in_changes_between_members_as_percent_of_their_mean_size": 17.2}}}, {"quantity": "the guest's mean stiffness against being moved alone, as a change in per cent from that of the atom that it replaces", "methods_and_checks": ["Each value is from VASP's force constants in that method, our T-matrix for one defect, and phono3py's Boltzmann equation, with our own sum over the three lowest branches. HSE06 and PBEsol take part of their force constants from r²SCAN, so the three aren't independent. Scattering by free carriers is left out, and for dopants that give them the measured added resistivity is typically four times r²SCAN's. For other impurities r²SCAN's is typically off by a factor of 1.6, either way. Both missed our pass mark of 1.5."], "members": [{"member": "a charge of +2", "r²SCAN": 13.0, "HSE06": 20.0, "PBEsol": 12.0}, {"member": "a charge of +1", "note": "It's rough in HSE06 and PBEsol, for a reason that its own record gives.", "r²SCAN": -17.0, "HSE06": -11.0, "PBEsol": -10.0}, {"member": "a charge of 0", "note": "It's rough in HSE06 and PBEsol, for a reason that its own record gives.", "r²SCAN": -27.0, "HSE06": -23.0, "PBEsol": -21.0}], "agreement": {"margin": 2.0, "all methods": {"on_each_member's_sign": {"agree": 3, "disagree": 0}, "on_each_pair's_order": {"agree": 3, "disagree": 0}}, "HSE06 against r²SCAN": {"on_each_member's_sign": {"agree": 3, "disagree": 0}, "on_each_pair's_order": {"agree": 3, "disagree": 0}, "mean_difference": 5.67, "mean_absolute_difference_as_percent_of_the_mean_size": 29.8, "mean_absolute_difference_in_changes_between_members_as_percent_of_their_mean_size": 7.5}, "PBEsol against r²SCAN": {"on_each_member's_sign": {"agree": 3, "disagree": 0}, "on_each_pair's_order": {"agree": 3, "disagree": 0}, "mean_difference": 4.0, "mean_absolute_difference_as_percent_of_the_mean_size": 24.6, "mean_absolute_difference_in_changes_between_members_as_percent_of_their_mean_size": 20.0}}}]}